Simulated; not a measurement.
{"step": "RhF4* → RhF3* + F*", "face": "Rh(111)", "about": "Part of a network of reactions for the thermal atomic layer deposition of Rh on itself. The slab was cut from the crystal at rev-vdW-DF2's lattice (a = 3.811 Å), and is 6.6 Å thick, with its lowest 50% of atoms held. In rev-vdW-DF2's tests of this slab with Cl, CO and an adatom, a finer k-mesh than the energies' moved an energy of adsorption by up to 0.01 eV (0.6%), a wider cell (where the site was the same) by 0.04 eV (2.1%), and more held layers by 0.06 eV (3.0%), where the percentages are of those energies' mean size. The clean slab has no moment in rev-vdW-DF2, but r²SCAN+rVV10 has a magnetic state that is 3 meV an atom lower, which isn't used.", "method": "Plane-wave PAW DFT in our DFT code. rev-vdW-DF2 made the structures and vibrations, from starts that learned potentials proposed, and r²SCAN+rVV10, optB88-vdW and RPBE are single points on those structures. optB88-vdW is close kin to rev-vdW-DF2, so their agreement shows little, and RPBE has no dispersion, so it binds large fragments too weakly. A star marks what is adsorbed. Each fragment is alone in its cell on a clean face, where a film that grows is crowded and rough. Energies are electronic, with no zero-point energy unless they say so. The slab is Rh64, with its lowest 32 atoms held, in a cell of 1.01 nm² by 22.5 Å, with a dipole correction. Its k-mesh is 2×2 shifted for structures and 3×3 shifted for energies, which are extrapolated from a Gaussian smearing of 0.2 eV. Each energy had a search for lower electronic states. rev-vdW-DF2's also tested for a magnet, and the other methods have spin only where it found one. Wavenumbers are with the slab held still, so by the reduced mass the stretch of a bond to one of its atoms is too low, by up to about half where that atom is much the lighter. Reactants and products are each at their lowest found, and apart, from runs that aren't among those timed here. Atoms count as bonded within 1.22 times the sum of their covalent radii plus 0.1 Å, and hollows of different stacking aren't told apart.", "search": "The learned potential PET-MAD began 18 scans and 40 guesses with the bonds half made, and refined the lowest, which it also tried at 24 other places. Another learned potential climbed from 32 copies of the lowest tops. DFT tried 3 of the lowest paths, and a lower one may exist. Moves between sites and conformers are taken to be faster than the step. One calculator jumped between all these structures, which is the likely cause of any warning on its trajectory's energy.", "known_errors": ["Against 15 barriers of small molecules on Ru, Rh, Ir and NiAl, derived from measurements (three are those of functionals that match molecular beams, one of them RPBE), the mean absolute error was 0.41 eV (46% of the mean size) in rev-vdW-DF2, 0.50 (55%) in r²SCAN+rVV10, 0.35 (39%) in optB88-vdW and 0.16 (18%) in RPBE. On average rev-vdW-DF2 put the 7 from the gas 0.56 eV (77%) too low, the 5 splittings on the surface 0.29 eV (31%) too low and the 3 recombinations 0.28 eV (22%) too high. In rev-vdW-DF2, 29 differences between them of over 0.2 eV (0.87 on average) were 58% off, and 86% had the right sign. So rev-vdW-DF2 missed our pass mark (0.2 eV and 25%, with differences under 50% off and 85% right in sign). RPBE met it. Trends between faces are barely tested. No measured case had a halogen, a precursor or a large ligand, or was on Mo or a silicide.", "In all 26 whole reactions that were checked against tabulated enthalpies (of metal halides, carbonyls and RuO₄), all four methods put the way from the gaseous precursor to the film too far uphill, by a mean 1.6 to 1.9 eV a molecule (47% to 57% of the mean size). Their spread doesn't show this error, and how it's shared among the steps is unknown.", "A random 162 steps were searched again on PET-MAD alone, about three times as hard and from another seed. In rev-vdW-DF2 its top was over 0.1 eV lower (about 14% of a typical barrier) in 24, and that much higher in 11. Only 10 of the lower ones were converged saddles that lead to the products, and those were at most 0.5 eV lower.", "As a test of the program alone, VASP made r²SCAN+rVV10 single points on the same structures for 1099 steps of smaller fragments without spin. Its barriers differed from our DFT code's by a mean 0.004 eV (0.6% of their mean size), and by at most 0.03."], "outcome": "The top is a saddle that was converged on DFT's forces, with a negative curvature along its mode. DFT relaxations from its two sides gave the structures before and after it. Those could stop at 0.05 eV/Å, so either may be a shelf and no true minimum.", "top_above_the_reactants_eV": {"rev-vdW-DF2": 0.63, "r²SCAN+rVV10": 0.85, "optB88-vdW": 0.69, "RPBE": 0.45, "range": "0.40 eV, 61% of their mean size (0.22 eV without RPBE)"}, "reaction_energy_eV": {"rev-vdW-DF2": 0.14, "r²SCAN+rVV10": 0.33, "optB88-vdW": 0.23, "RPBE": 0.0, "range": "0.33 eV, 189% of their mean size (0.19 eV without RPBE)", "signs": "too near zero to tell"}, "rates": {"about": "By transition-state theory, at kT/h over the highest in free energy of the top and the two sides, with no tunnelling, diffusion or count of equivalent paths. Where two fragments meet, a constant is per site, and is to be multiplied by both coverages. The adsorbate's atoms vibrate harmonically on a rigid slab, with imaginary modes and those under 50 cm⁻¹ raised to that, which understates the entropy of what is loosely bound.", "°C": [200, 300, 400], "forward": {"rev-vdW-DF2_zero_point_change_to_the_top_eV": -0.02, "rev-vdW-DF2_prefactor_over_the_top_at_300_°C_per_s": "2.0e+13", "log10_rate_constant_per_s": {"rev-vdW-DF2": [6.8, 7.9, 8.7], "r²SCAN+rVV10": [4.5, 6.0, 7.1], "optB88-vdW": [6.1, 7.4, 8.3], "RPBE": [8.6, 9.5, 10.1], "range": [4.1, 3.5, 3.0], "range_without_RPBE": [2.3, 1.9, 1.6]}}, "backward": {"rev-vdW-DF2_zero_point_change_to_the_top_eV": -0.01, "rev-vdW-DF2_prefactor_over_the_top_at_300_°C_per_s": "4.3e+12", "log10_rate_constant_per_s": {"rev-vdW-DF2": [7.5, 8.4, 9.1], "r²SCAN+rVV10": [7.2, 8.2, 8.8], "optB88-vdW": [7.8, 8.7, 9.3], "RPBE": [7.8, 8.7, 9.3], "range": [0.6, 0.5, 0.5], "range_without_RPBE": [0.6, 0.5, 0.5]}}}, "in_rev-vdW-DF2": {"apart": {"RhF4*": "Rh to 1 Rh; F to 1 Rh (×4)", "RhF3*": "Rh to 3 Rh; F to 1 Rh (×2)", "F*": "F to 3 Rh"}, "along_the_path": {"before": {"eV_against_the_top_on_the_structures_mesh": -0.46, "parting_Rh1–F2_Å": 1.97, "bonded": "Rh to 2 Rh; F to 1 Rh (×4)"}, "top": {"eV_against_the_top_on_the_structures_mesh": 0.0, "parting_Rh1–F2_Å": 2.5, "bonded": "Rh to 2 Rh; F to 1 Rh (×3)"}, "after": {"eV_against_the_top_on_the_structures_mesh": -0.35, "parting_Rh1–F2_Å": 3.59, "bonded": "Rh to 3 Rh; F to 2 Rh; F to 1 Rh (×2)"}}, "at_the_top": {"bonds_to_the_slab_Å": {"Rh1–Rh(s)": [2.42, 2.62], "F2–Rh(s)": [2.03], "F3–Rh(s)": [2.1], "F4–Rh(s)": [2.11]}, "own_bonds_Å": {"Rh1–F3": 2.01, "Rh1–F4": 2.01, "Rh1–F5": 1.9}, "bader_charge_e": -1.22, "bader_charges_e": {"Rh1": 1.06, "F2": -0.59, "F3": -0.58, "F4": -0.58, "F5": -0.53}, "work_function_eV": {"clean": 5.43, "with_it": 6.59}, "d_band_centre_of_the_bonded_atoms_when_clean_eV": -1.77, "largest_move_of_a_slab_atom_Å": 0.08, "wavenumbers_cm-1": "141i 56 61 72 81 102 150 169 205 310 338 399 407 436 569", "structure_Å": "Rh1 0.00 0.00 2.14; F2 2.49 -0.05 1.89; F3 0.05 2.01 2.12; F4 0.06 -2.01 2.11; F5 -1.21 -0.02 3.60; Rh(s) -1.19 -0.02 0.02; Rh(s) 1.59 -0.04 0.06; Rh(s) 0.20 2.35 0.05; Rh(s) 0.20 -2.40 0.05"}}, "run_times": ["a search for a fragment's poses with the learned potential PET-MAD (69 atoms): 530 s on 16 vCPUs (Intel Xeon).", "a search for a step's saddles with the learned potential PET-MAD (69 atoms): 1,122 s on 16 vCPUs (AMD EPYC).", "rev-vdW-DF2 search for a saddle and its ends in our DFT code, with the learned potential PET-MAD choosing the steps (69 atoms): 944 s on 16 vCPUs (AMD EPYC).", "rev-vdW-DF2 relaxation of a slab in our DFT code (64 atoms): 27 s on 16 vCPUs (AMD EPYC).", "rev-vdW-DF2 single point on a slab in our DFT code, with a search for lower electronic states, 3 runs (64 to 69 atoms): 21 to 365 s each on 16 vCPUs (AMD EPYC).", "r²SCAN+rVV10 single point on a slab in our DFT code, with a search for lower electronic states, 2 runs (64 to 69 atoms): 103 to 142 s each on 16 vCPUs (AMD EPYC).", "optB88-vdW single point on a slab in our DFT code, with a search for lower electronic states, 2 runs (64 to 69 atoms): 43 to 72 s each on 16 vCPUs (AMD EPYC).", "RPBE single point on a slab in our DFT code, with a search for lower electronic states, 2 runs (64 to 69 atoms): 26 to 38 s each on 16 vCPUs (AMD EPYC).", "searches for saddles and their ends with a learned potential, and not DFT (69 atoms): 22 s on one shared H100.", "rev-vdW-DF2 force constants of an adsorbate by finite differences in our DFT code (69 atoms): 450 s on 16 vCPUs (AMD EPYC)."]}